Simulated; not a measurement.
{"formula": "Sc6Pd5Au", "space_group": "Cmmm", "property": "orbital make-up of the electronic states", "method": {"name": "r²SCAN, with Löwdin's projections of the states", "program": "our DFT code", "known_error": "In our tests on 61 crystals, our DFT code and VASP agreed within 0.05 eV on a centre and 1 point on a share nine times in ten, but another choice of orbitals often changes a share by 10 to 60% of itself, and typically moves a centre by 0.1 eV, or by 0.3 for an early metal's d and 0.7 for a metal's p."}, "notes": ["Our DFT code projects the states on free atoms' orbitals, made orthogonal by Löwdin's method, and our own script averages over energy, so counts and shares are approximate.", "A shell's centre is the mean energy of the middle 80% of its filled states, over all its element's atoms, and its marks are the means around their 10% and 90% points. Its count includes its share of the bonds, so a formally empty shell has one too.", "Energies are from the Fermi level, and states are counted down to −12 eV, or −17 for Sc 3d. A shell may have gaps between its marks, so its centre is a mean and needn't be a level. Weight in a distant band can pull a mark far out, and the centre too.", "Densities of states are of both spins, and are converged to about 5%, except beside narrow peaks and in dips. Those at the Fermi level are averaged over about 0.1 eV, so beside a steep edge they take in its tail.", "The rest of the states lies in shells that aren't named, such as most elements' outer s, or in no orbital, as between the atoms. Most metals' empty p shells aren't projected on, so their neighbours' counts and shares take in part of that weight.", "The d shell of Sc is wide enough to take in part of the neighbours' states, so its weight in the filled states and at the Fermi level can be too high.", "These states are calculated without spin–orbit coupling, which would split Au 5d."], "structure": {"cell": {"a": 4.68, "b": 14.043, "c": 6.623}, "sites": [["Sc", "4k", 0, 0, 0.2468], ["Sc", "8n", 0, 0.3319, 0.2483], ["Pd", "2b", 0.5, 0, 0], ["Pd", "4i", 0, 0.1654, 0], ["Pd", "4j", 0, 0.1697, 0.5], ["Au", "2c", 0.5, 0, 0.5]], "relaxed_in": "r²SCAN", "starting_structure": "a calculated one from the Alexandria database"}, "values": {"filled_shells": {"Sc 3d": {"electrons_per_atom": 1.8, "centre_eV": -2.42, "lower_mark_eV": -4.9, "upper_mark_eV": -0.3}, "Pd 4d": {"electrons_per_atom": 9.3, "centre_eV": -3.65, "lower_mark_eV": -4.5, "upper_mark_eV": -2.6}, "Au 5d": {"electrons_per_atom": 9.6, "centre_eV": -5.56, "lower_mark_eV": -5.8, "upper_mark_eV": -4.3}}, "states_at_the_fermi_level_per_eV_per_atom": 0.63, "mean_states_per_eV_per_atom_in_ranges_from_the_fermi_level": {"−1.5 to 0 eV": 0.48, "−0.3 to 0 eV": 0.58, "0 to 0.3 eV": 0.73, "0 to 1.5 eV": 1.16}, "shares_at_the_fermi_level_percent": {"Sc 3d": 56, "Pd 4d": 13, "Au 5d": 1, "the rest": 30}, "states_at_the_fermi_level_per_eV_per_atom_of_its_element": {"Sc 3d": 0.7, "Pd 4d": 0.19, "Au 5d": 0.1}}, "ground_state": {"method": "r²SCAN", "program": "our DFT code", "energy_above_hull_meV_per_atom": 4, "magnetic_order": "none"}, "notes_on_the_results": {"notes": ["Within 1.5 eV of the Fermi level the density of states, per eV and atom and averaged over about 0.1 eV, is highest (1.94) at +1.00 eV. It stays above half of that from +0.53 to +1.23 eV. Within 1.5 eV of the Fermi level it is lowest (0.33) at −1.25 eV."]}, "run_times": {"this_property": ["Our DFT code, r²SCAN single point with density of states (12 atoms, 384 k-points, 2,250-point k-mesh for the density of states): 79 s on 16 vCPUs (Intel Xeon)."]}}